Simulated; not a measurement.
{"formula": "GeSe", "space_group": "Pnma", "property": "a dopant's or impurity's charge states, levels and formation energy", "of": {"defect": "Y on Ge's site"}, "series": ["Guests on Ge's site in GeSe (Pnma)", "Y on Ge's site in different crystals"], "results": {"r²SCAN+rVV10": {"method": {"name": "r²SCAN+rVV10 supercell at one k-point, searched from several starting structures in PBEsol, corrected for its size, and set against HSE06's band edges, with the energies of the states that are stable or nearly so from a larger supercell of 96 atoms at four k-points", "program": "VASP 6.6.1 for the supercells and the alignment of the band edges, and our DFT code for the host's permittivities, gap in HSE06 and competing phases, with our own scripts for the search, the relaxations and the size correction", "known_error": "As it's run here, 16 levels of single donors were 0.12 eV from measured ones on average, or 39% of their mean depth. It gave no value for 4 more, which may be the harder ones. The tests of the method as it's run here weren't blind: the calculation, and our rules for which values count, were refined after results on those cases had been seen, though nothing was fitted to them. With earlier builds and no larger supercell, a blind test missed our pass mark on 20 donors, whose depths were 0.15 eV from measured ones on average (75% of the mean depth). Formation energies were checked only for 8 interstitial 3d metals in Si, and were 0.43 eV (16%) from measured ones on average, and mostly too low.", "formation_energies": "They are VASP's, all lowered by 0.01 eV, which is our DFT code's difference from it on single points at a charge of +1, each with its own elements. That is because VASP's PAW files here are lighter."}, "values": {"host_band_gap_in_HSE06_eV": 1.36, "stable_charges": [1, 0], "further_charges_may_be_stable": true, "transition_levels": [{"charges": "+1/0", "rests_on": "a hydrogen-like model with r²SCAN's band mass", "above_valence_band_eV": 1.35, "below_conduction_band_eV": 0.01, "kind": "shallow donor"}], "formation_energy_with_fermi_level_at_valence_band_top_eV": {"+1": 0.4, "0": 1.74}, "formation_energy_with_fermi_level_in_mid_gap_eV": 1.08, "growth_for_these_energies": {"favours_the_defect": "most", "chemical_potentials_from_elements_at_0_K_eV": {"Y": -4.82, "Ge": 0.0}, "in_equilibrium_with": ["the phases into which the crystal would decompose, in its place", "elemental Ge", "solid GeSe₂ from the Materials Project", "solid Y₂Se₃ from the Materials Project"]}}, "bader_charges": {"method": "Bader's partition of r²SCAN+rVV10's density in our DFT code, on VASP's structures and spins, in units of e. They are usually much smaller than formal charges.", "by_the_cell's_charge": {"+1": {"guest": 1.92, "atom_that_it_replaces": 0.69, "nearest_neighbours": [{"element": "Ge", "count": 2, "mean_charge": 0.56, "in_the_perfect_crystal": 0.69}, {"element": "Se", "count": 7, "mean_charge": -0.78, "in_the_perfect_crystal": -0.69}]}}}, "second_code": {"method": "Our DFT code repeated the stable states in r²SCAN+rVV10 as single points on VASP's structures and spins, with its own PAW files and its own energies of the elements. It then searched each for a lower electronic state, with the spin free and the atoms held. The structures, the band edges, any change in a larger supercell and any hydrogen-like estimate are taken from the first calculation, so those aren't checked.", "formation_energy_from_the_elements_in_mid_gap": {"VASP_eV": -3.73, "dft_eV": -3.74, "difference_as_percent": -0.2}, "search_by_charge": {"+1": "It found no state more than 0.05 eV lower."}}}, "HSE06": {"method": {"name": "HSE06 supercell at one k-point, with the atoms relaxed from where r²SCAN+rVV10 left them after a search in PBEsol, and corrected for its size, with r²SCAN+rVV10's changes of energy in a larger supercell of 96 atoms at four k-points", "program": "Our DFT code, after the semilocal runs in VASP 6.6.1, with our own scripts for the search, the relaxations and the size correction", "known_error": "As it's run here, 19 levels of single donors were 0.10 eV from measured ones on average, or 32% of their mean depth. It gave no value for 1 more, which may be the harder ones. The tests of the method as it's run here weren't blind: the calculation, and our rules for which values count, were refined after results on those cases had been seen, though nothing was fitted to them. With an earlier build of VASP, no larger supercell and the atoms held, a blind test missed our pass mark on 20 donors, whose depths were 0.13 eV from measured ones on average (59% of the mean depth)."}, "values": {"host_band_gap_eV": 1.37, "stable_charges": [1, 0], "further_charges_may_be_stable": true, "transition_levels": [{"charges": "+1/0", "rests_on": "a hydrogen-like model with r²SCAN's band mass", "above_valence_band_eV": 1.36, "below_conduction_band_eV": 0.01, "kind": "shallow donor"}]}, "second_code": {"method": "For a random sample, VASP repeated this study in HSE06 with its own PAW files, from the same structures of r²SCAN's, which it relaxed. It shares the host's gap, the step from the supercell's k-point to the valence-band top, the permittivity and r²SCAN's changes in a larger supercell. It tried only the spins that r²SCAN had, and made no search for a lower state.", "formation_energy_from_the_elements_in_mid_gap": {"dft_eV": -3.71, "VASP_eV": -3.75, "difference_as_percent": -1.1}, "result": "Neither code has a settled deep level."}}, "DD-RSH-CAM": {"method": {"name": "DD-RSH-CAM supercell at one k-point, with the atoms relaxed from where r²SCAN+rVV10 left them after a search in PBEsol, and corrected for its size, with r²SCAN+rVV10's changes of energy in a larger supercell of 96 atoms at four k-points", "program": "Our DFT code, after the semilocal runs in VASP 6.6.1, with our own scripts for the search, the relaxations and the size correction", "known_error": "As it's run here, 20 levels of single donors were 0.15 eV from measured ones on average, or 50% of their mean depth, and mostly too deep. The tests of the method as it's run here weren't blind: the calculation, and our rules for which values count, were refined after results on those cases had been seen, though nothing was fitted to them. With an earlier build of VASP, no larger supercell and the atoms held, a blind test missed our pass mark on 17 donors, whose depths were 0.19 eV from measured ones on average (79% of the mean depth)."}, "values": {"host_band_gap_eV": 1.31, "stable_charges": [1, 0], "further_charges_may_be_stable": true, "transition_levels": [{"charges": "+1/0", "rests_on": "a hydrogen-like model with r²SCAN's band mass", "above_valence_band_eV": 1.3, "below_conduction_band_eV": 0.01, "kind": "shallow donor"}]}, "second_code": {"method": "For a random sample, VASP repeated this study in DD-RSH-CAM with its own PAW files, from the same structures of r²SCAN's, which it relaxed. It shares the host's gap, the step from the supercell's k-point to the valence-band top, the permittivity and r²SCAN's changes in a larger supercell. It tried only the spins that r²SCAN had, and made no search for a lower state.", "result": "Neither code has a settled deep level."}}}, "formation_energy_from_the_elements_in_mid_gap": {"about": "The guest comes from its element at 0 K, and any atom that it replaces returns to its own, so no compound limits their chemical potentials. The Fermi level is in the middle of HSE06's gap, and each method has its own lowest charge there. The elements have r²SCAN's structures and magnetic orders in each method, but for weak moments and moves worth under 0.05 eV, and any change that r²SCAN found in a larger supercell is added in each. Unless it's noted otherwise, the r²SCAN and rev-vdW-DF2 values are VASP's, shifted by our DFT code's difference from it on single points in r²SCAN. The HSE06 value comes from the same code and supercells as its levels, with no dispersion forces. The rev-vdW-DF2 value comes from single points in VASP on r²SCAN's structures and spins, at each charge within 0.5 eV of the lowest in r²SCAN. HSE06's and rev-vdW-DF2's formation energies haven't been checked against measurements. HSE06's value rests on elemental Y, and a hybrid is poorly suited to a metal with partly filled d bands.", "r²SCAN+rVV10": {"program": "VASP, shifted towards our DFT code", "charge": 1, "energy_eV": -3.74}, "HSE06": {"program": "our DFT code", "charge": 1, "energy_eV": -3.71, "by_charge_with_fermi_level_at_valence_band_top_eV": {"+1": -4.39}}, "rev-vdW-DF2": {"program": "VASP, shifted towards our DFT code", "charge": 1, "energy_eV": -3.19}, "agreement": {"on_the_sign": "they agree", "spread_eV": 0.55, "spread_as_percent_of_the_mean_size": 16}}, "explaining_quantities": {"about": "These are for the first supercell, and the charges that came out stable, except those whose energy is only an estimate. Each functional relaxes from the last one's structure, and stops once it's predicted to gain under 8 meV more (16 in r²SCAN, after its first step), so distances may be a few hundredths of an Å off its own minimum, or still the last one's. One k-point can split bonds that should be equal, by as much as 6% for a soft centre in a narrow gap, and so a splitting of that size doesn't show a real distortion. A guest's move off its site may be false too. Orbitals are Kohn–Sham ones at the supercell's one k-point, which misses the band edges, and count from that functional's own valence-band top with no correction for the cell's charge, so they aren't transition levels. The nearest atoms needn't all be bonded.", "host_band_edges_on_r²SCAN+rVV10's_structure_with_the_mean_potentials_aligned": {"r²SCAN+rVV10": {"valence_band_top_eV": 0.0, "conduction_band_bottom_eV": 1.02}, "HSE06": {"valence_band_top_eV": -0.15, "conduction_band_bottom_eV": 1.21}}, "host_static_permittivity_in_r²SCAN_principal_values": [16.9, 17.6, 22.3], "r²SCAN+rVV10": {"moments_and_shares": "within VASP's atomic spheres", "nearest_atoms_of_the_replaced_atom_Å": {"Se": [2.54, 2.55, 2.56]}, "by_charge": {"+1": {"nearest_atoms_Å": {"Se": [2.89, 2.91, 3.12, 3.14, 3.17, 3.4], "Ge": [3.09, 3.11]}, "guest_off_its_site_Å": 0.63, "largest_move_of_a_host_atom_Å": 0.25, "the_cell's_moment_μB": 0, "highest_filled_orbital": {"eV": -0.19, "percent_on_the_guest": 1}, "lowest_empty_orbital": {"eV": 1.38, "percent_on_the_guest": 4}}}}, "HSE06": {"moments_and_shares": "Hirshfeld's and Voronoi's, in our DFT code", "nearest_atoms_of_the_replaced_atom_Å": {"Se": [2.53, 2.55, 2.56]}, "by_charge": {"+1": {"nearest_atoms_Å": {"Se": [2.86, 2.88, 3.11, 3.14, 3.19, 3.46], "Ge": [3.13, 3.14]}, "guest_off_its_site_Å": 0.58, "largest_move_of_a_host_atom_Å": 0.23, "the_cell's_moment_μB": 0, "highest_filled_orbital": {"eV": -0.21, "percent_on_the_guest": 1}, "lowest_empty_orbital": {"eV": 1.74, "percent_on_the_guest": 2}}}}, "DD-RSH-CAM": {"moments_and_shares": "Hirshfeld's and Voronoi's, in our DFT code", "nearest_atoms_of_the_replaced_atom_Å": {"Se": [2.54, 2.55, 2.56]}, "by_charge": {"+1": {"nearest_atoms_Å": {"Se": [2.86, 2.88, 3.11, 3.14, 3.18, 3.45], "Ge": [3.13, 3.13]}, "guest_off_its_site_Å": 0.58, "largest_move_of_a_host_atom_Å": 0.25, "the_cell's_moment_μB": 0, "highest_filled_orbital": {"eV": -0.19, "percent_on_the_guest": 1}, "lowest_empty_orbital": {"eV": 1.69, "percent_on_the_guest": 2}}}}}, "structure": {"host": {"relaxed_in": "r²SCAN+rVV10", "relaxed_by": "our DFT code", "cell": {"a": 10.967, "b": 3.797, "c": 4.549}, "sites": [["Ge", "4c", 0.1245, 0.25, 0.1161], ["Se", "4c", 0.3517, 0.25, 0.9891]], "starting_structure": "a measured one from the Crystallography Open Database"}, "defect_in_r²SCAN+rVV10": {"supercell_vectors_Å": [[0.0, -3.797, -9.098], [0.0, -11.391, 0.0], [-10.967, 0.0, -4.549]], "the_16_nearest_atoms_from_the_guest_by_charge_Å": {"+1": [["Se", 0.72, 1.95, 1.98], ["Se", 2.89, 0.0, -0.17], ["Se", 0.67, -1.94, 2.06], ["Ge", -2.33, 1.93, -0.64], ["Ge", -2.29, -2.0, -0.64], ["Se", 0.84, -1.84, -2.37], ["Se", 0.79, 1.88, -2.39], ["Se", -2.37, -0.04, 2.11], ["Se", -2.5, -0.06, -2.3], ["Ge", 0.49, -3.85, 0.41], ["Ge", 0.54, 3.87, 0.36], ["Ge", 0.48, 0.01, -4.13], ["Ge", 3.32, 1.89, -1.81], ["Ge", 3.36, -1.85, -1.8], ["Ge", 3.15, -1.84, 2.69], ["Ge", 3.16, 1.92, 2.65]]}}}, "notes": {"on all the methods": ["Charges from +1 to −1 were calculated, in a supercell of 48 atoms whose images lie 9.9 Å apart. There, at one mean-value k-point, away from Γ, VASP relaxed 15 defect structures with PBEsol, and then, with r²SCAN+rVV10, the best at each charge that the defect held. A relaxation stops, often at its first step in the second functional, once it is predicted to gain under 4 meV more in the first or 8 meV in the second (16 after its first step), and that gain is counted. One that runs out of steps may have up to 50 meV left. The size correction (after Kumagai and Oba) uses a static permittivity of 17 to 22 by axis. Of the structures in PBEsol, 4 began from random distortions, at a charge of +1. Where PBEsol left other forms near the best there, the lowest few were relaxed in r²SCAN+rVV10 too. That stage found no clearly lower state that is counted.", "At a charge of −1 the extra electrons spread widely from each of the search's usual starting structures that settled in PBEsol, whose conduction band lies too low. So four distorted starting structures were relaxed again at a k-point where that band lies 0.34 eV higher. None gave a settled structure with those electrons localised in the gap. A DX centre isn't ruled out.", "Only the nearest neighbours are listed, so longer bonds may be left out.", "Every value leaves out spin–orbit coupling, which in r²SCAN+rVV10 narrows the host's gap by 0.02 eV (2%).", "The host was relaxed with its symmetry kept. On a coarser k-mesh that both codes took, VASP's gap with the supercell's PAW files differs from our DFT code's in HSE06 by −0.004 eV (−0.3%), and in DD-RSH-CAM by +0.037 eV (+2.8%).", "DD-RSH-CAM's share of exact exchange comes from the electronic permittivity in r²SCAN, and wasn't made self-consistent. Fitted to the screening in the random-phase approximation on r²SCAN's bands, its inverse range is 1.23 Å⁻¹.", "The search can still miss a lower structure. In 91 settled defects of a random sample, twelve further random starting structures at each charge that they held lowered the least energy at some Fermi level by over 0.1 eV in 11, in r²SCAN's first supercell. The median of those falls was 0.4 eV (17% of the gap), and the largest 1.9 eV. Counting unstable charges too, 27 of 424 states fell by over 0.1 eV. This record's values include no such further random structures.", "To scale any error here, 0.1 eV is 7.4% of this crystal's gap in HSE06. The tests and other runs of ours that the methods' notes cite mostly used earlier builds of the programs."], "on r²SCAN+rVV10": ["Aligned by the mean electrostatic potential, HSE06's valence-band top lies 0.15 eV below r²SCAN+rVV10's, and its conduction-band bottom 0.19 eV above r²SCAN+rVV10's, whose gap is 1.02 eV with the supercell's settings. Unless it is said below, a deep level stays put while those edges move, so its depth changes by that edge's shift.", "With r²SCAN+rVV10, VASP also relaxed the states that are stable or nearly so in a larger supercell, of 96 atoms whose images lie 14.2 Å apart, and corrected them likewise. That changed their energies by +0.15 eV at +1. In that cell they and the perfect crystal were last relaxed with four k-points in place of one, which by itself changed their energies by up to 0.02 eV. The results include those changes, while the structures are the first cell's. Any other charge takes the change of the nearest one that was repeated. Counting from the valence-band top, the first cell alone gave (+1/0) shallow, about 0.01 eV from the conduction-band bottom by a hydrogen-like model. A still larger cell might move the formation energy by up to as much again, either way.", "The level (+1/0) is shallow: no deeper state of its electron was found by a search that began in PBEsol, and a hydrogen-like model with a calculated band mass of 0.26 free-electron masses binds it by roughly 0.01 eV.", "These energies put the crystal 12 meV per atom above its competing phases of other formulas, which is within the functional's error, so it is taken as level with them, which narrows the chemical potentials' range or fixes them.", "The supercell's shape and volume were held, and the strain around this Y reaches its images, so the formation energies may be too high or too low.", "The chemical potentials rest on energies at 0 K in r²SCAN+rVV10, by our DFT code, of the elements, the host and any competing phases, each relaxed within its symmetry and searched for lower magnetic states in small cells. Those phases were picked from lists of known and predicted crystals by earlier calculations and learned potentials' estimates, so one may have been missed. Unmeasured cells that seem to be only the host with a little of the guest weren't counted."], "on HSE06": ["Our DFT code then relaxed the perfect cell and two of the defect's structures in HSE06, on the same lattice but without dispersion forces. The perfect cell's atoms moved by up to 0.02 Å, which gained 0.01 eV, and the defect's structures were given the same moves beforehand. The valence-band top and the gap of 1.37 eV are HSE06's by our DFT code for the crystal's own cell, whose atoms were relaxed likewise, but on a k-mesh and with its symmetry kept. That widened the gap by 0.01 eV.", "At each structure's end our DFT code searched for a lower electronic state, with the net spin free. The atoms were held in that search, so it can miss a state that is lower only once they have moved. For the states that count it found none more than 0.03 eV lower.", "With r²SCAN+rVV10, VASP also relaxed the states that are stable or nearly so in a larger supercell, of 96 atoms whose images lie 14.2 Å apart, and corrected them likewise. That changed their energies by +0.15 eV at +1. In that cell they and the perfect crystal were last relaxed with four k-points in place of one, which by itself changed their energies by up to 0.02 eV. HSE06 wasn't run in that cell, and its energies at those charges are given the same changes. Any other charge takes the change of the nearest one that was repeated.", "As the Fermi level rises through the gap, the defect's charge goes from +1 to 0. (+1/0) is shallow: no deeper state of its electron was found, and a hydrogen-like model with a calculated band mass of 0.26 free-electron masses binds it by roughly 0.01 eV. No negative state was found to be stable in the gap.", "Counting from the valence-band top, the study from r²SCAN+rVV10's energies, in HSE06's gap of 1.36 eV on r²SCAN's structure, has (+1/0) shallow, about 0.01 eV from the conduction-band bottom by a hydrogen-like model.", "In HSE06 some of the charge is in a band at a charge of 0, so that state is left out.", "The defect's own relaxation in HSE06 gained 0.03 eV at +1.", "These further numbers aren't settled. A state at a charge of 0 isn't counted, since some of the charge is in a band. If it is counted, then by HSE06's own states, at +1 and 0, (+1/0) lies 0.14 eV inside the conduction band. The energy of so spread an electron depends on the cell. At its one k-point, the perfect crystal's lowest empty level lies 0.38 eV above the conduction-band bottom, and the electron gains up to 0.12 eV by exchange with itself.", "A shallow level's depth isn't the hybrid's own, since the model takes the mass and permittivity that the study in r²SCAN used."], "on DD-RSH-CAM": ["Our DFT code then relaxed the perfect cell and two of the defect's structures in DD-RSH-CAM, on the same lattice but without dispersion forces. The perfect cell's atoms moved by up to 0.02 Å, which gained 0.01 eV, and the defect's structures were given the same moves beforehand. The valence-band top and the gap of 1.31 eV are DD-RSH-CAM's by our DFT code for the crystal's own cell, whose atoms were relaxed likewise, but on a k-mesh and with its symmetry kept. That hardly changed the gap. DD-RSH-CAM's share of exact exchange falls from 100% at short range to 8% at long range, which is the inverse of the crystal's electronic permittivity, and is half way between at 0.4 Å.", "At each structure's end our DFT code searched for a lower electronic state, with the net spin free. The atoms were held in that search, so it can miss a state that is lower only once they have moved. For the states that count it found none more than 0.03 eV lower.", "With r²SCAN+rVV10, VASP also relaxed the states that are stable or nearly so in a larger supercell, of 96 atoms whose images lie 14.2 Å apart, and corrected them likewise. That changed their energies by +0.15 eV at +1. In that cell they and the perfect crystal were last relaxed with four k-points in place of one, which by itself changed their energies by up to 0.02 eV. DD-RSH-CAM wasn't run in that cell, and its energies at those charges are given the same changes. Any other charge takes the change of the nearest one that was repeated.", "As the Fermi level rises through the gap, the defect's charge goes from +1 to 0. (+1/0) is shallow: no deeper state of its electron was found, and a hydrogen-like model with a calculated band mass of 0.26 free-electron masses binds it by roughly 0.01 eV. No negative state was found to be stable in the gap.", "Counting from the valence-band top, the study from r²SCAN+rVV10's energies, in HSE06's gap of 1.4 eV, has (+1/0) shallow, about 0.01 eV from the conduction-band bottom by a hydrogen-like model.", "In DD-RSH-CAM some of the charge is in a band at a charge of 0, so that state is left out.", "The defect's own relaxation in DD-RSH-CAM gained 0.02 eV at +1.", "These further numbers aren't settled. A state at a charge of 0 isn't counted, since some of the charge is in a band. If it is counted, then by DD-RSH-CAM's own states, at +1 and 0, (+1/0) lies 0.12 eV inside the conduction band. The energy of so spread an electron depends on the cell. At its one k-point, the perfect crystal's lowest empty level lies 0.37 eV above the conduction-band bottom, and the electron gains up to 0.14 eV by exchange with itself.", "A shallow level's depth isn't the hybrid's own, since the model takes the mass and permittivity that the study in r²SCAN used."]}, "run_times": ["HSE06 single point, with a search for lower states, in our DFT code (48 atoms): 418 s on 8 vCPUs (Intel Xeon).", "HSE06 relaxation, with a search for lower states, in our DFT code, 3 runs (48 atoms): 200 to 437 s each on 8 vCPUs (AMD EPYC, Intel Xeon).", "HSE06 band edges of the host in our DFT code (8 atoms): 8 s on 16 vCPUs (AMD EPYC).", "HSE06 relaxation of the host's own cell in our DFT code (8 atoms): 38 s on 8 vCPUs (Intel Xeon).", "HSE06 band edges of the host in our DFT code (8 atoms): 20 s on 8 vCPUs (AMD EPYC).", "DD-RSH-CAM single point, with a search for lower states, in our DFT code (48 atoms): 544 s on 8 vCPUs (Intel Xeon).", "DD-RSH-CAM relaxation, with a search for lower states, in our DFT code, 3 runs (48 atoms): 152 to 841 s each on 8 vCPUs (AMD EPYC, Intel Xeon).", "DD-RSH-CAM band edges of the host in our DFT code (8 atoms): 10 s on 16 vCPUs (AMD EPYC).", "DD-RSH-CAM relaxation of the host's own cell in our DFT code (8 atoms): 96 s on 8 vCPUs (Intel Xeon).", "DD-RSH-CAM band edges of the host in our DFT code (8 atoms): 53 s on 8 vCPUs (Intel Xeon).", "HSE06 single point of a reference in our DFT code, 2 runs (2 atoms): 16 to 20 s each on 8 vCPUs (AMD EPYC).", "r²SCAN+rVV10 single point, with a search for lower states, in our DFT code, 2 runs (48 atoms): 34 to 37 s each on 8 vCPUs (AMD EPYC).", "r²SCAN+rVV10 single point of a reference in our DFT code, 2 runs (2 atoms): 3 to 9 s each on 8 vCPUs (AMD EPYC)."]}